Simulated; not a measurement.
{"formula": "CsEu(SeO4)2", "space_group": "R-3", "property": "effective masses", "method": {"name": "r²SCAN without spin–orbit coupling or phonons, as the bare bands' conductivity masses, averaged over each edge's carriers at 300 K", "program": "The DFT code and BoltzTraP2 26.3.1"}, "notes": ["A carrier's mass is the harmonic mean over directions.", "The distance to the next band is the least at one k-point, among the states within 0.1 eV of the edge.", "A density-of-states mass is that of one band with both spins which would hold as many carriers.", "Spin–orbit coupling on its heavy atoms can change the masses markedly.", "The moments are held in their order, which a real crystal may have lost at 300 K. Another order, even of nearly the same energy, can halve or double a heavy mass.", "Values are capped at 50 mₑ. A heavier mass is only rough, and the interpolation's noise can make it far too light.", "Coordinates of k are in the reciprocal axes of the conventional cell.", "The remaining notes are on the crystal's structure and ground state.", "r²SCAN puts Eu's filled 4f levels too high, which narrows the gap of a compound of divalent Eu or closes it, and its volume can be 5% too small. It also binds trivalent Eu too weakly, by about 0.6 eV for each Eu atom beyond its usual error, in our test against measurement.", "Beside the open 4f shell of trivalent Ce, Eu or Yb, the gap in r²SCAN usually opens at the 4f levels, and was 4 to 8 times too narrow in our tests on five oxides.", "r²SCAN can choose the wrong magnetic order, or give one to a crystal that really has none."], "caution": "Some of these results are doubtful; see the notes after them.", "values": {"electron_mass_mₑ": "over 50", "electron_masses_by_direction_mₑ": {"in the ab plane": 45, "along c": "over 50"}, "electron_density_of_states_mass_mₑ": 11, "effective_density_of_conduction_states_at_300_K_per_cm3": 9e+20, "conduction_bottom_at": "zone-boundary point k = (0, 0, 1.5)", "distance_to_the_next_conduction_band_of_its_spin_eV": 3.87, "distance_to_the_conduction_bottom_of_the_other_spin_eV": 3.84, "hole_mass_mₑ": 15, "hole_masses_by_direction_mₑ": {"in the ab plane": 12, "along c": 24}, "hole_density_of_states_mass_mₑ": 14, "effective_density_of_valence_states_at_300_K_per_cm3": 1.3e+21, "valence_top_at": "Γ", "distance_to_the_next_valence_band_of_its_spin_eV": 0.0, "distance_to_the_valence_top_of_the_other_spin_eV": 0.23}, "structure": {"cell": {"a": 5.451, "c": 26.057}, "sites": [["Cs", "3a", 0, 0, 0], ["Eu", "3b", 0, 0, 0.5], ["Se", "6c", 0, 0, 0.2406], ["O", "6c", 0, 0, 0.3026], ["O", "18f", 0.0226, 0.2952, 0.2186]], "relaxed_in": "r²SCAN", "starting_structure": "a guess, made by putting other elements into another crystal's structure, and relaxing or resizing it with learned potentials"}, "ground_state": {"method": "r²SCAN", "program": "dft", "energy_above_hull_meV_per_atom": 0, "magnetic_order": "ferromagnetic", "kind_of_order_is_decided_in_this_method": false}, "notes_on_the_results": {"notes": ["Electrons, whose edge lies at the zone-boundary point k = (0, 0, 1.5): 44.9 mₑ in the ab plane and 410 along c, with a harmonic mean of 64. Their density-of-states mass, that of one band with both spins which would hold as many carriers as all their valleys do, is 10.9 mₑ. At the edge's own wavevector, the next band of its spin lies 4.36 eV higher. Among the states within 0.1 eV of the edge, that vertical distance falls to about 3.87 eV. The other spin's edge lies about 3.84 eV higher.", "Two bands of one spin meet at the valence top, to within 5 meV.", "The gap of these bands, 0.75 eV, is well under HSE06's, 3.36, so their edges may be other states than the real ones, or have other shapes.", "The remaining notes are on the crystal's structure and ground state.", "Its Eu has a moment of about 6 μB, which marks it as trivalent, or nearly so. The real trivalent ion has no moment in its ground state, since its orbital moment, which is left out here, cancels its spin. r²SCAN also puts its one empty majority-spin 4f level at or just above the Fermi level, which closes any real gap or makes it far too narrow.", "The magnetic order is undecided, since the lowest states are too close to rank with confidence."], "on_the_method": {"known_error": "We have no test on magnets or on bands as narrow as its electrons' and holes', whose masses depend strongly on the functional, and whose real carriers often hop as small polarons."}}, "run_times": {"this_property": ["r²SCAN single point with band energies, 4 runs (12 atoms, 196 k-points, spin-polarised): from 9 s (bands at 46 k-points) to 68 s (bands at 320 k-points) on 16 vCPUs, summing to 2.6 min.", "BoltzTraP2, band interpolation and Boltzmann transport (12 atoms, 12 bands, 236 irreducible k-points): 6 s on 4 vCPUs (AMD EPYC).", "Together these used 43 vCPU-minutes."]}}